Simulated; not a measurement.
{"film": "amorphous In₂O₃", "defect": "one added O", "method": "Plane-wave PAW DFT in our DFT code, at the one k-point (¼, ¼, ¼) and at the film's own fixed lattice. r²SCAN found the structures, with the middle of a smooth cutoff at 330 eV in the searches and then at 540 eV. HSE06, DD-PBE0 and HISS are single points at those structures, at 510 eV. DD-PBE0 has 1/ε∞ = 0.243 of exact exchange, by the film's calculated ε∞, and HISS is a double range-separated hybrid. An even number of electrons was relaxed without spin, and then tested for a lower magnetic state in r²SCAN, but in the hybrids only at a peroxide's saddles with a narrow gap. \"HSE06, relaxed\" is no single point, but has each structure converged again in HSE06. At each charge DFT relaxed starting structures about the site. Where a first round of those gave a form of the wanted sort, with an even number of electrons, a learned potential proposed more. The lowest form of that sort was taken, which needn't be the lowest in the cell. Where hops were searched, it then settled, step by step, into any lower minimum that it reaches with its charge kept, either over less than 0.2 eV or, if that minimum is no hop away, by a way no higher than its lowest hop. The film wasn't annealed about it. At −2 the added O is an oxide ion like the rest, and is taken to be the one that is left over when all O are matched to the perfect film's sites by the least movement. At 0 two O are bonded, as a peroxide. The first starts lay within about 3.5 Å of the chosen O, and were followed wherever they relaxed to. The charge −1, which has one hole within 4.2 Å of the added O, was searched from their forms. A single hole counts as trapped if two atoms have at least 0.45 of its spin in r²SCAN, by Hirshfeld's moments. r²SCAN tends to spread a hole, and to distort the film too little about it. It may find none where a hybrid would, and the hybrids' single points may bind one too weakly. That, or a missed form, would make the correlation energy U too low. So a hole was also relaxed in HSE06 directly, with the metals pushed back from one O near the defect, and the spin set there. It began from r²SCAN's lowest minimum, or from the form with no hole, and r²SCAN's starts may include its result. In \"HSE06, relaxed\", levels and comparisons between sites take the lower of the two forms, unless that hole went over 4.2 Å away. Where it's over 0.1 eV the lower, those comparisons leave out the other methods' values that involve this charge, as a film's means always do. They leave out those values in every method where HSE06's hole didn't stay at the defect, and r²SCAN's lies over 0.2 eV above one that spread or went elsewhere. A formation energy has the Fermi level at the same method's conduction edge, counts O from ½O₂ at rest, and has Kumagai and Oba's correction for a charge's images. A level (q/q′) is the Fermi level at which those charges' lowest forms tie. Unless they say otherwise, levels are counted from the same method's conduction edge in the perfect cell, with its atoms at rest, so a positive one is in the band. The valence edge is that cell's highest filled level, and a level under it means that the holes would rather be in the band. Two charges' forms may lie at different places, and what is calculated from both then includes the energy of that move. A site that has no such form, as one that traps nothing, has no value. Two sites that lead to one form count once. Each quantity is over the sites that have it in all the methods shown, if there are at least four, and a method that lacks over a fifth of its sites isn't shown. Any groups are by the metals about the defect's anion, or for a level or a filling about the O that was taken out.", "film's_making": "The film is modelled by 7 cubic, periodic and stoichiometric cells of 180 atoms, with no surface and no hydrogen of their own. A learned potential cooled each from a melt, at 30 K/ps from 1,900 to 700 K, at no pressure. Most compositions were cooled more slowly, but those like this one then tend to crystallise. 5 more of this film's cells were dropped for beginning to crystallise. r²SCAN relaxed the cells to zero pressure, though a cube keeps a shear stress of about 1 GPa, and aged them: it put a vacancy (neutral, and +2) or a proton at each O, or a hydride beside each metal atom, relaxed, undid that and relaxed again, and kept any form that was over 0.04 eV lower with no O–O or metal–metal bond. A wider search can still find lower ones. A sputtered or ALD film isn't made so, and its structure may differ.", "known_errors": {"levels": "At 30 sites of ten such defects in three compositions, r²SCAN's search was repeated with up to twice the starts and other random shakes. Of their 55 forms, 51 kept their energy within 0.05 eV. The other four differed by 0.3 to 0.5 eV (20 to 35% of r²SCAN's mean gap), two each way, so a search can miss a lower form. In cells four times as large, relaxed again in r²SCAN at the lower cutoff and with no new search, 55 formation energies moved by 0.13 eV, and 39 levels by 0.12 (root mean squares; both about 9% of that gap). Those of charged added O, of two holes and of two trapped electrons moved by up to 0.5. At the same structures, 16 r²SCAN levels differed in VASP by 0.04 eV, and 47 formation energies by 0.08 (root mean squares; 3 and 6% of that gap). From each method's conduction edge, 27 two-electron levels of added O, and of N, F or Cl in an O's place, lay on average 0.60 eV higher in r²SCAN than in the RPA with G₀W₀'s edge, and 0.42 higher in HSE06 (20 and 14% of G₀W₀'s gap). DD-PBE0's and HISS's differed from the RPA's by 2 and 4% of it (root mean squares)."}, "lab_check": {"levels": "No energy or level of this defect in an amorphous film was compared with a measurement, so those and their trends with composition are unchecked. We found no sound measured energy of a peroxide of In, Ga or Zn. In crystals, the enthalpies of making Li₂O₂, SrO₂ and BaO₂ from their metals' oxides and O₂ were compared with measured ones, at 298 K and with r²SCAN's harmonic modes. HSE06's were too high by 0.29 eV for each added O (a root mean square; 49% of their size), which misses our bar of 0.2 eV, DD-PBE0's by 49%, HISS's by 41% and r²SCAN's by 27%. HSE06's changes between metals were off by 17% of the measured changes, within our bar of 50%. HSE06's gap of amorphous InGaZnO₄ is 21% under measured ones, and DD-PBE0's and HISS's are 8 to 9% over."}, "density_g/cm³": 6.77, "sites": "14 in 7 cells, each an O that was chosen at random, apart from its cell's others", "of_which_are_in_a_lower_form_of_their_cell,_to_which_the_defect_led,_and_needn't_be_typical": 4, "of_which_had_their_hops_searched,_and_so_could_settle_lower": 14, "mean_gap_eV": {"r²SCAN": 1.0, "HSE06": 1.95, "DD-PBE0": 2.57, "HISS": 2.87, "HSE06, relaxed": 2.03}, "sites_with_a_form_from_r²SCAN's_search,_by_charge": {"0": 14, "−1": 13, "−2": 14}, "sites_with_both_even_charges,_by_the_stablest_at_the_conduction_edge": {"r²SCAN": {"−2": 14}, "HSE06": {"−2": 14}, "DD-PBE0": {"−2": 14}, "HISS": {"−2": 14}, "HSE06, relaxed": {"−2": 14}}, "the level (0/−2) from the conduction edge, in eV": {"sites": 14, "mean": {"r²SCAN": -0.53, "HSE06": -0.59, "DD-PBE0": -0.86, "HISS": -1.0, "HSE06, relaxed": -0.63}, "standard_deviation": {"r²SCAN": 0.22, "HSE06": 0.21, "DD-PBE0": 0.21, "HSE06, relaxed": 0.2}, "least": {"r²SCAN": -0.84, "HSE06": -0.97, "DD-PBE0": -1.24, "HISS": -1.52, "HSE06, relaxed": -1.0}, "most": {"r²SCAN": -0.2, "HSE06": -0.31, "DD-PBE0": -0.58, "HISS": -0.69, "HSE06, relaxed": -0.36}}, "the level (0/−1) from the conduction edge, in eV": {"sites": 14, "mean": {"HSE06, relaxed": -0.27}, "standard_deviation": {"HSE06, relaxed": 0.35}, "least": {"HSE06, relaxed": -1.12}, "most": {"HSE06, relaxed": 0.14}}, "the level (−1/−2) from the conduction edge, in eV": {"sites": 14, "mean": {"HSE06, relaxed": -0.99}, "standard_deviation": {"HSE06, relaxed": 0.18}, "most": {"HSE06, relaxed": -0.7}}, "the level (0/−2) over the valence edge, in eV": {"sites": 14, "mean": {"r²SCAN": 0.48, "HSE06": 1.36, "DD-PBE0": 1.7, "HISS": 1.87, "HSE06, relaxed": 1.4}, "standard_deviation": {"r²SCAN": 0.25, "HSE06": 0.24, "DD-PBE0": 0.24, "HISS": 0.3, "HSE06, relaxed": 0.23}, "least": {"r²SCAN": 0.08, "HSE06": 0.92, "DD-PBE0": 1.26, "HISS": 1.32, "HSE06, relaxed": 0.97}, "most": {"r²SCAN": 0.89, "HSE06": 1.68, "DD-PBE0": 2.02, "HISS": 2.3, "HSE06, relaxed": 1.7}}, "the level (0/−1) over the valence edge, in eV": {"sites": 14, "mean": {"HSE06, relaxed": 1.76}, "standard_deviation": {"HSE06, relaxed": 0.38}, "least": {"HSE06, relaxed": 0.92}, "most": {"HSE06, relaxed": 2.24}}, "the level (−1/−2) over the valence edge, in eV": {"sites": 14, "mean": {"HSE06, relaxed": 1.04}, "standard_deviation": {"HSE06, relaxed": 0.2}, "most": {"HSE06, relaxed": 1.36}}, "the correlation energy U, which is the second electron's level less the first's, in eV": {"sites": 14, "mean": {"HSE06, relaxed": -0.72}, "standard_deviation": {"HSE06, relaxed": 0.4}, "least": {"HSE06, relaxed": -1.26}, "most": {"HSE06, relaxed": 0.23}}, "the formation energy at charge 0, in eV": {"sites": 14, "mean": {"r²SCAN": 0.66, "HSE06": 0.82, "DD-PBE0": 0.82, "HISS": 0.71, "HSE06, relaxed": 0.82}, "standard_deviation": {"r²SCAN": 0.29, "HSE06": 0.28, "DD-PBE0": 0.28, "HISS": 0.29}, "least": {"r²SCAN": 0.12, "HISS": 0.1, "HSE06, relaxed": 0.36}, "most": {"r²SCAN": 0.99, "HSE06": 1.2, "DD-PBE0": 1.19, "HISS": 1.16, "HSE06, relaxed": 1.19}}, "the formation energy at charge −1, in eV": {"sites": 14, "mean": {"HSE06, relaxed": 0.56}, "standard_deviation": {"HSE06, relaxed": 0.3}, "least": {"HSE06, relaxed": 0.08}, "most": {"HSE06, relaxed": 1.08}}, "the formation energy at charge −2, in eV": {"sites": 13, "mean": {"r²SCAN": -0.37, "HSE06": -0.32, "DD-PBE0": -0.88, "HISS": -1.24, "HSE06, relaxed": -0.4}, "standard_deviation": {"r²SCAN": 0.35, "HSE06": 0.32, "DD-PBE0": 0.32, "HISS": 0.43, "HSE06, relaxed": 0.3}, "least": {"r²SCAN": -0.74, "HSE06": -0.77, "DD-PBE0": -1.33, "HISS": -1.89, "HSE06, relaxed": -0.82}, "most": {"r²SCAN": 0.42, "DD-PBE0": -0.29, "HISS": -0.57, "HSE06, relaxed": 0.14}, "HSE06's_mean_by_the_metals": {"In3": "-0.08 at 5 sites", "In4": "-0.46 at 8 sites"}}}